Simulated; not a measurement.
{"subject": "Diffusion of one Cl adatom on Pt(111)", "series": ["Adatoms on Pt(111), in which the adatom changes", "Cl adatoms on metals' close-packed faces, in which the substrate's metal changes"], "substrate": "The cell has Pt₆₄ and one adatom, in 11.10 × 11.10 Å at 60°, and is 22.3 Å high. It was cut from the fcc crystal (a = 3.926 Å in r²SCAN+rVV10), with close-packed rows along x, and its lowest 32 atoms are held. The clean slab was relaxed in each semilocal method, also from one random shake, which found nothing lower by over 0.02 eV. No other reconstruction was tried, whatever the real face does.", "method": {"r²SCAN+rVV10": "Plane-wave PAW in the DFT code, with a cutoff of 570 eV (the middle of a smooth one), 3 × 3 k-points centred on Γ, Gaussian smearing of 0.15 eV extrapolated to zero, and a dipole correction. Sites and saddles were run without spin, unless a test of each found a lower magnetic state. Each site and saddle is converged to 0.03 eV/Å on DFT's own forces, and each saddle's DFT curvature along its path is negative or nearly zero, unless a doubt says otherwise. Forces had an SCF tolerance of 1e-6 eV an atom, which is looser than the default. Each energy had the default, and the program's search for lower electronic states.", "PBEsol": "Converged in the same way at its own lattice constant (-0.2%), with a cutoff of 420 eV. Its points began at r²SCAN+rVV10's, and it had no search of its own for other sites or paths.", "RPBE": "Converged in the same way at its own lattice constant (+1.7%), with a cutoff of 420 eV. Its points began at r²SCAN+rVV10's, and it had no search of its own for other sites or paths.", "search": "The learned potential PET-MAD-S v1.6.0 and then PET-OMat-S v1.0.0, corrected to this case's 15 r²SCAN+rVV10 points, proposed the structures. From 6 unlike places it found 2 sites and traced 2 paths between sites. Exchange with the surface's atoms isn't covered. Every energy here is DFT's, but which sites a saddle joins, and the stability of each point in other directions, rest on that corrected potential.", "left_out": "The energies have no zero-point or thermal part, and no spin–orbit coupling. The cell is neutral, and the surface has no defects but those named."}, "known_errors": ["Against 87 measured barriers on flat faces, mostly of metals, r²SCAN+rVV10's median error is 26% (0.08 eV), more often too high than too low, which misses our mark of 20%. Between cases that share an adatom or a substrate and differ by over 0.1 eV, it has the right order in 169 of 186 pairs, with a mean error of 47% of the mean difference. The measurements have errors too, and those of different laboratories sometimes differ severalfold. On the 67 that all three have, the median errors are 25% in r²SCAN+rVV10, 26% in PBEsol and 19% in RPBE.", "Against 26 measured adsorption energies of metal atoms, nearly all on metals, r²SCAN+rVV10's median error is 26% (0.53 eV; always guessing the measured median gives 15%), and it binds too strongly in 21. That misses our mark of 10%.", "A harder search from other starts, begun on another potential, was made for 24 random cases of this sort. It changed none of 31 barriers by over 0.03 eV, and 2 more had a value in only one of the searches. Rearranged structures are only met by chance, and it met one over 0.1 eV below the usual search's lowest in 1 of those cases. In one its lowest site was 1.6 eV (20%) higher.", "In 15 random cases on flat metals, two more layers with a finer k-mesh and more vacuum changed barriers by a mean of 0.01 eV (2% of their mean size) and at most 0.03 eV, and adsorption energies by a mean of 0.04 eV (1% or less of their mean size) and at most 0.14 eV. In 1 case the larger cell gave no barrier. In one more the two cells' lowest sites were unlike structures, 2.8 eV apart.", "In 11 random cases on flat metals, a wider cell changed barriers by a mean of 0.01 eV (3% of their mean size) and at most 0.07 eV, and adsorption energies by a mean of 0.04 eV (1% of their mean size) and at most 0.11 eV. In one more the two cells' lowest sites were unlike structures, 1.1 eV apart."], "meanings": "An adsorption energy is from the clean slab and the free atom, and is negative where the atom binds. A barrier for hopping is the highest saddle on the lowest route that was found from the adatom's lowest site to a copy of it, less that site's energy. A structure counts as rearranged, and not as a site, if an atom of the slab has left its place, or if the adatom lies over 2 Å below where it would touch the slab from above (by covalent radii).", "doubts": ["Some of these results are doubtful; see the notes after them."], "energies_eV": {"barrier for hopping, in the easiest direction": {"r²SCAN+rVV10": 0.306, "PBEsol": 0.369, "RPBE": 0.162}, "adsorption energy": {"r²SCAN+rVV10": -2.995, "PBEsol": -3.073, "RPBE": -2.301}}, "agreement_between_methods": ["The barrier for hopping spans 0.207 eV among these 3 methods, or 74% of their mean size.", "The adsorption energy spans 0.772 eV among these 3 methods, or 28% of their mean size.", "They agree on the sign of each energy that more than one of them gives."], "rates_per_second": {"about": "At 25, 100, 250 and 400 °C, for crossing one copy of that saddle from the site that its barrier counts from, by transition-state theory with no tunnelling or recrossing. Every method takes r²SCAN+rVV10's prefactors, which treat the adatom alone, on a held slab, as a quantum harmonic oscillator. The prefactors haven't been checked against measurements, and an error of 0.1 eV in a barrier changes a rate 49-fold at 25 °C and 5.6-fold at 400 °C.", "hopping, in the easiest direction": {"prefactor": "9.8e12, 9.9e12, 9.9e12, 9.9e12 (from vibrations of 3.8, 3.8 and 6.5 THz at the site, and 1.0 and 9.2 THz across the saddle)", "note": "The barrier is under 3 kT from 400 °C in RPBE. The motion is then no longer by separate hops, and the rate is only a scale.", "r²SCAN+rVV10": "6.6e7, 7.3e8, 1.1e10, 5.1e10", "PBEsol": "5.7e6, 1.0e8, 2.8e9, 1.7e10", "RPBE": "1.8e10, 6.4e10, 2.7e11, 6.1e11", "fastest_over_slowest": "3.2e3, 6.2e2, 99, 35"}}, "routes_in_r²SCAN+rVV10": {"barrier for hopping, in the easiest direction": "Routes of this height span the whole plane. On the corrected potential one of them has 2 moves, of 1.7 and 1.7 Å, and advances by (-1.4, 2.4) Å."}, "sites_and_saddles_in_r²SCAN+rVV10": {"lowest site": {"place": "an fcc hollow (above no atom of the second layer)", "nearest_neighbours_A": "3 Pt at 2.46", "height_over_the_clean_slab's_outermost_atom_A": 1.75, "most_displaced_atom_of_the_slab": "Pt, by 0.13 Å", "adatom's_Bader_charge_e": -0.31, "adatom's_Hirshfeld_moment_muB": 0.0, "change_in_the_work_function_eV": -0.16, "atoms_around_the_adatom_A": "Cl 0.00 0.00 0.00; Pt 1.50 -0.86 -1.75; Pt 0.00 1.73 -1.75; Pt -1.50 -0.86 -1.75; Pt 2.81 1.62 -1.78; Pt 0.00 -3.25 -1.78; Pt -2.81 1.62 -1.78"}, "saddle of the hop": {"energy_over_the_lowest_site_eV": 0.306, "place": "0.5 Å from the site atop an atom", "nearest_neighbours_A": "1 Pt at 2.28", "height_over_the_clean_slab's_outermost_atom_A": 2.29, "most_displaced_atom_of_the_slab": "Pt, by 0.09 Å", "adatom's_Bader_charge_e": -0.36, "adatom's_Hirshfeld_moment_muB": 0.0, "change_in_the_work_function_eV": 0.22, "adatom's_rough_share_of_the_motion_along_the_path": 0.98, "atoms_around_the_adatom_A": "Cl 0.00 0.00 0.00; Pt 0.49 -0.29 -2.21; Pt -0.93 2.16 -2.31; Pt -2.35 -0.28 -2.31; Pt 1.86 2.15 -2.30; Pt -0.94 -2.70 -2.30; Pt 3.27 -0.28 -2.29; Pt 1.87 -2.71 -2.29"}, "other site 1": {"energy_over_the_lowest_site_eV": 0.297, "place": "the site atop an atom", "nearest_neighbours_A": "1 Pt at 2.27", "height_over_the_clean_slab's_outermost_atom_A": 2.35, "most_displaced_atom_of_the_slab": "Pt, by 0.08 Å", "adatom's_Bader_charge_e": -0.36, "adatom's_Hirshfeld_moment_muB": 0.0, "change_in_the_work_function_eV": 0.27, "atoms_around_the_adatom_A": "Cl 0.00 0.00 0.00; Pt 0.01 0.00 -2.27; Pt -2.79 0.00 -2.37; Pt -1.39 -2.43 -2.37; Pt -1.39 2.43 -2.37; Pt 1.41 -2.43 -2.37; Pt 1.41 2.43 -2.37; Pt 2.81 0.00 -2.37"}}, "clean_surface": {"work_function_eV": {"r²SCAN+rVV10": 5.83, "PBEsol": 5.81, "RPBE": 5.55}, "top_layer's_d_band_centre_from_the_Fermi_level_eV": {"r²SCAN+rVV10": {"Pt": -2.36}}}, "free_atom": {"moment_muB": {"r²SCAN+rVV10": 1.0, "PBEsol": 1.0, "RPBE": 1.0}}, "notes_on_the_results": {"doubts": ["For the lowest site, saddle of the hop, other site 1 and clean slab, the program warned in r²SCAN+rVV10 that it couldn't rule out a lower magnetic state."]}, "run_times": ["r²SCAN+rVV10 relaxation of a bulk metal in the DFT code (1 atoms): 10 s on 8 vCPUs (AMD EPYC).", "r²SCAN+rVV10 relaxation of a clean slab (64 atoms): 1,161 s on 16 vCPUs (AMD EPYC).", "search for sites and paths on the learned potential PET-MAD-S v1.6.0 (65 atoms): 86 s on 8 vCPUs (AMD EPYC).", "r²SCAN+rVV10 single points that steer the search in the DFT code, 3 runs (65 atoms): 104 to 627 s each on 16 vCPUs (Intel Xeon, Intel Xeon 6975P-C).", "search for sites and paths on the learned potential PET-OMat-S v1.0.0, corrected to the DFT points so far, 4 runs (65 atoms): 83 to 184 s each on 8 vCPUs (AMD EPYC).", "r²SCAN+rVV10 points that settle a minimum, and its search for lower states, in the DFT code, 2 runs (65 atoms): 1,247 to 2,029 s each on 16 vCPUs (AMD EPYC, Intel Xeon 6975P-C).", "r²SCAN+rVV10 points that settle a saddle, and its search for lower states, in the DFT code, 2 runs (65 atoms): 4,006 to 4,883 s each on 16 vCPUs (Intel Xeon).", "r²SCAN+rVV10 single point of a clean slab, with the search for lower states, in the DFT code (64 atoms): 1,027 s on 16 vCPUs (AMD EPYC).", "r²SCAN+rVV10 states of a free atom in the DFT code (1 atoms): 914 s on 8 vCPUs (Intel Xeon).", "r²SCAN+rVV10 single points for the adatom's vibrations in the DFT code, 2 runs (65 atoms): 416 to 434 s each on 16 vCPUs (AMD EPYC).", "PBEsol relaxation of a bulk metal in the DFT code (1 atoms): 7 s on 8 vCPUs (AMD EPYC).", "PBEsol relaxation of a clean slab, 2 runs (64 atoms): 21 to 217 s each on 16 vCPUs (AMD EPYC).", "PBEsol single point of a clean slab, with the search for lower states, in the DFT code (64 atoms): 193 s on 16 vCPUs (AMD EPYC).", "PBEsol states of a free atom in the DFT code (1 atoms): 29 s on 8 vCPUs (AMD EPYC).", "PBEsol points that settle a minimum, and its search for lower states, in the DFT code, 2 runs (65 atoms): 539 to 746 s each on 16 vCPUs (Intel Xeon).", "PBEsol points that settle a saddle, and its search for lower states, in the DFT code (65 atoms): 337 s on 16 vCPUs (AMD EPYC).", "RPBE relaxation of a bulk metal in the DFT code (1 atoms): 8 s on 8 vCPUs (AMD EPYC).", "RPBE relaxation of a clean slab, 2 runs (64 atoms): 15 to 217 s each on 16 vCPUs (AMD EPYC).", "RPBE single point of a clean slab, with the search for lower states, in the DFT code (64 atoms): 237 s on 16 vCPUs (AMD EPYC).", "RPBE states of a free atom in the DFT code (1 atoms): 31 s on 8 vCPUs (AMD EPYC).", "RPBE points that settle a minimum, and its search for lower states, in the DFT code, 2 runs (65 atoms): 324 to 490 s each on 16 vCPUs (Intel Xeon).", "RPBE points that settle a saddle, and its search for lower states, in the DFT code (65 atoms): 848 s on 16 vCPUs (Intel Xeon)."]}